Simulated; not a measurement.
{"formula": "C6H6CdN4", "space_group": "P-1", "property": "band gap under pressure", "method": {"name": "r²SCAN+rVV10, from cells of slightly less and more volume with the shape and atoms relaxed, at 0 K", "program": "dft", "known_error": "In our tests of r²SCAN on nine mostly stiff crystals without moments, the gap's dE/d ln V was on average 1.0 eV from the measured one and its dE/dP 7 meV per GPa, though a soft crystal's error per GPa can be many times that."}, "notes": ["The remaining notes are on the crystal's structure and ground state.", "The gap in r²SCAN+rVV10 is typically 20 to 30% too narrow, by our tests."], "caution": "The crystal's structure or ground state is in some doubt; see the notes after the results.", "structure": {"cell": {"a": 8.02, "b": 8.535, "c": 13.694, "alpha": 88.8, "beta": 77.57, "gamma": 63.37}, "sites": [["Cd", "1a", 0, 0, 0], ["Cd", "1h", 0.5, 0.5, 0.5], ["Cd", "2i", 0.2652, 0.1163, 0.2987], ["C", "2i", 0.0343, 0.6831, 0.6304], ["C", "2i", 0.1129, 0.0418, 0.7561], ["C", "2i", 0.1913, 0.1979, 0.8407], ["C", "2i", 0.1679, 0.1426, 0.5849], ["C", "2i", 0.2148, 0.2427, 0.7439], ["C", "2i", 0.2338, 0.5739, 0.9109], ["C", "2i", 0.2584, 0.0817, 0.1408], ["C", "2i", 0.2664, 0.5398, 0.1779], ["C", "2i", 0.3223, 0.8635, 0.3653], ["C", "2i", 0.4348, 0.2297, 0.3463], ["C", "2i", 0.4138, 0.4579, 0.8593], ["C", "2i", 0.4206, 0.6886, 0.9223], ["N", "2i", 0.1264, 0.0733, 0.8474], ["N", "2i", 0.1642, 0.1421, 0.6913], ["N", "2i", 0.188, 0.5804, 0.591], ["N", "2i", 0.2179, 0.0637, 0.0669], ["N", "2i", 0.2401, 0.7173, 0.9502], ["N", "2i", 0.3675, 0.7309, 0.4014], ["N", "2i", 0.4889, 0.3065, 0.389], ["N", "2i", 0.4698, 0.4668, 0.1327], ["H", "2i", 0.0718, 0.9463, 0.7335], ["H", "2i", 0.0563, 0.2664, 0.5691], ["H", "2i", 0.101, 0.5656, 0.9208], ["H", "2i", 0.1446, 0.0337, 0.5627], ["H", "2i", 0.217, 0.2449, 0.9056], ["H", "2i", 0.1907, 0.6669, 0.15], ["H", "2i", 0.2595, 0.3353, 0.7078], ["H", "2i", 0.2142, 0.4505, 0.1569], ["H", "2i", 0.2428, 0.5539, 0.2594], ["H", "2i", 0.3074, 0.1258, 0.5426], ["H", "2i", 0.4701, 0.3322, 0.8178], ["H", "2i", 0.4755, 0.7767, 0.9396]], "relaxed_in": "r²SCAN+rVV10", "starting_structure": "a measured one from the Crystallography Open Database"}, "values": {"gap_slope_with_pressure_meV_per_GPa": -154, "gap_slope_with_log_volume_eV": 1.69, "least_direct_gap_slope_with_log_volume_eV": 1.57, "hydrostatic_bulk_modulus_GPa": 11.0}, "ground_state": {"method": "r²SCAN+rVV10", "program": "dft", "energy_above_hull_meV_per_atom": 231, "band_gap_eV": 4.73, "magnetic_order": "none"}, "notes_on_the_results": {"notes": ["With 2% less and more volume (steps of 0.02 in ln V), and the shape and atoms relaxed, the pressure changes by +0.24 and −0.20 GPa, which is a bulk modulus of 11.0 GPa. Each 1% of volume changes a by 0.60%, b by 0.23% and c by 0.20%, and the angles too.", "The r²SCAN+rVV10 gap changes by −36 meV when squeezed and by +32 meV when stretched, so dE/d ln V is 1.69 eV and dE/dP is −154.1 meV per GPa.", "The least direct gap changes by −31 meV when squeezed and by +32 meV when stretched, so its dE/d ln V is 1.57 eV and its dE/dP is −143.3 meV per GPa.", "The remaining notes are on the crystal's structure and ground state.", "Its volume ends 7% smaller than in the measured structure from which it began."]}, "run_times": {"this_property": ["r²SCAN+rVV10 relaxation in a fixed cell, 9 runs (68 atoms, 60 k-points): from 60 s (4 steps) to 8.2 min (10 steps) on 16 vCPUs, summing to 26 min.", "r²SCAN+rVV10 single point with band energies, 3 runs (68 atoms, 18 k-points): from 20 s (bands at 49 k-points) to 21 s (bands at 48 k-points) on 16 vCPUs (AMD EPYC), summing to 61 s.", "Together these used 7.3 vCPU-hours."]}}